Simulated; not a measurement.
{"formula": "Ba4Nb2O9", "space_group": "P-3m1", "property": "relaxed structure and formation energy", "method": {"name": "r²SCAN", "program": "dft", "known_error": "On oxides and halides in our tests, it missed measured formation enthalpies by 0.07 eV per atom and volumes by 1% on average. Its competing phases and elements may have used any of our builds. Put on one zero, their energies agreed within 0.13 meV per atom in nine of ten, but about one magnetic run in fifty ended in another state."}, "notes": ["A learned potential took the relaxation's first steps, and DFT finished it. No distortion of lower symmetry was looked for, except any that an order of spins or orbitals brings, so the crystal may be unstable against one.", "The hull is built from a list of measured and predicted phases of these elements, in the same method. Most of those were relaxed by a learned potential and then loosely by DFT, which in a few left the potential's cell as it was.", "In our tests the cohesive energies of 22 transition metals missed by 0.4 eV per atom on average, and a compound carries its elements' errors in proportion.", "A label such as Ba1 counts that element's sites, in the structure's order.", "The formation energy is relative to bcc Ba, bcc Nb and O₂ molecules.", "The relaxed crystal is itself among the listed phases, one from the Materials Project.", "In a wide-gap oxide of Ti, V, Nb, Ta, Mo or W, the gap in r²SCAN is typically 0 to 15% below the measured edge of absorption, by our tests."], "structure": {"cell": {"a": 5.941, "c": 8.32}, "sites": [["Ba", "1a", 0, 0, 0], ["Ba", "1b", 0, 0, 0.5], ["Ba", "2d", "1/3", "2/3", 0.2539], ["Nb", "2d", "1/3", "2/3", 0.8375], ["O", "3e", 0.5, 0, 0], ["O", "6i", 0.1747, 0.8253, 0.7251]], "relaxed_in": "r²SCAN", "before_relaxation": {"source": "a calculated one from the Materials Project", "space_group": "P-3m1", "cell": {"a": 6.027, "c": 8.508}, "sites": [["Ba", "1a", 0, 0, 0], ["Ba", "1b", 0, 0, 0.5], ["Ba", "2d", "1/3", "2/3", 0.2449], ["Nb", "2d", "1/3", "2/3", 0.836], ["O", "3e", 0.5, 0, 0], ["O", "6i", 0.174, 0.826, 0.7255]]}}, "values": {"formation_energy_eV_per_atom": -3.119, "energy_above_hull_meV_per_atom": 26, "cohesive_energy_eV_per_atom": 6.22, "band_gap_eV": 3.49, "gap_is_direct": false, "least_direct_gap_eV": 3.53, "density_g_per_cm3": 5.74, "volume_Å3_per_atom": 16.95, "magnetic_order": "none", "dimensions_of_bonding": 3, "is_polar": false, "nearest_neighbours_Å": {"Nb–O": 1.88, "Ba–O": 2.6}, "neighbours": {"Ba1": "12 O (6 at 2.91 and 6 at 2.97 Å) [BaO₁₂ cuboctahedron]", "Ba2": "6 O at 2.60 Å", "Ba3": "9 O (3 at 2.72 and 6 at 2.98 Å)", "Nb": "6 O (3 at 1.88 and 3 at 2.18 Å) [NbO₆ octahedron, uneven bonds, angles 86 to 97°]", "O1": "2 Nb at 2.18 Å (180° apart) and 4 Ba (2 at 2.72 and 2 at 2.97 Å)", "O2": "1 Nb at 1.88 Å and 4 Ba (1 at 2.60, 1 at 2.91 and 2 at 2.98 Å)"}, "shortest_distances_of_other_pairs_Å": {"Ba–Nb": 3.46, "Ba–Ba": 3.99}, "lowest_mixture_of_other_formulas": [{"formula": "Ba6Nb2O11", "space_group": "P1", "share_of_atoms": 0.543, "formation_energy_eV_per_atom": -3.081, "structure_is_by_analogy": true}, {"formula": "Ba5Nb4O15", "space_group": "P-3m1", "share_of_atoms": 0.457, "formation_energy_eV_per_atom": -3.21, "structure_is_from": "the Materials Project"}], "energy_above_that_mixture_meV_per_atom": 21}, "notes_on_the_results": {"notes": ["Through its 12 O, Ba1 shares faces with 8 Ba and 6 Nb, and corners with 6 Ba. Through its 6 O, Ba2 shares faces with 2 Ba, edges with 6 Ba, and corners with 6 Nb. Through its 9 O, Ba3 shares faces with 3 Ba and 4 Nb, edges with 3 Ba, and corners with 9 Ba. Through its 6 O, Nb shares faces with 7 Ba, and corners with 3 Ba and 3 Nb (Nb–O–Nb 180°).", "The crystal lies 26 meV per atom above another structure of this formula, one from the Materials Project in space group P6_3/m. That structure has a formation energy of −3.145 eV per atom and 17.7 Å³ per atom, and is listed with 30 atoms in its primitive cell. On its own mesh of k-points, that structure's gap is 4.1 eV in r²SCAN. The Materials Project or the COD lists a sample in that space group.", "No moments survive from a start with parallel spins.", "The band gap is indirect, from A to L. The least direct gap lies at Γ."]}, "run_times": {"relaxation_and_ground_state": ["The learned potential PET-MAD, first guess at the structure, which DFT may not use (15 atoms): 11 s on 4 vCPUs (AMD EPYC).", "r²SCAN single point, 2 runs (15 atoms): 10 s (36 k-points, spin-polarised) and 16 s (240 k-points) on 4 vCPUs (AMD EPYC).", "r²SCAN relaxation (15 atoms, 36 k-points, 5 steps): 12 s on 4 vCPUs (AMD EPYC).", "r²SCAN single point with band energies, 3 runs (15 atoms, 36 k-points): from 7 s (bands at 12 k-points) to 16 s (bands at 46 k-points) on 4 vCPUs (AMD EPYC), summing to 37 s.", "Together these used 5.7 vCPU-minutes."]}}